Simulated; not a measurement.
{"formula": "CsIrPoO6", "space_group": "Imma", "property": "electric field gradients and quadrupole couplings", "method": {"name": "r²SCAN", "program": "dft", "known_error": "These runs use the DFT code's usual PAW data, as the ground state did."}, "notes": ["The gradients are for atoms at rest. Vzz is the tensor's principal value of largest size. A coupling is the size of eQVzz/h, for the isotope's tabulated quadrupole moment Q (Stone, IAEA, INDC(NDS)-0833, 2021). A site's number counts its element's sites in the structure's order.", "Spin–orbit coupling is left out, which can move the gradients at and beside Ir and Po. In our tests it moved some heavy elements' by next to nothing, and Bi's in Bi₂Se₃ by over half.", "We haven't compared a gradient at Po with measurement, so the known error doesn't cover it.", "The gradients are those of the magnetic state, whose order, uneven filling of the orbitals or slight distortion can give a site a gradient or an asymmetry that the structure's symmetry forbids. Where it makes a site's atoms differ, the largest is given. An NQR line leaves out the hyperfine field of that order, which would split it.", "The gradient at Ir depends on how its open d shell is filled, which spin–orbit coupling, left out here, can change. In our tests on four salts of Fe with nearly degenerate d orbitals, the splittings were mostly 1.6 to 3 times too large.", "The remaining notes are on the crystal's structure and ground state.", "Nearly all the compounds of Po from which the hull is built are copies of like elements' compounds, so a missing competing phase is likelier than usual.", "Without a U, r²SCAN can turn an insulating oxide or halide with moments into a metal.", "The magnetic orders were compared without spin–orbit coupling, which is strong on Ir, and can change which is lowest.", "r²SCAN can give a metal moments that are too large, or that the real one lacks, and can choose the wrong order."], "caution": "Some of these results are doubtful; see the notes after them.", "structure": {"cell": {"a": 7.313, "b": 7.616, "c": 10.406}, "sites": [["Cs", "4e", 0, 0.25, 0.6092], ["Ir", "4c", 0.25, 0.25, 0.25], ["Po", "4a", 0, 0, 0], ["O", "4e", 0, 0.25, 0.2983], ["O", "4e", 0, 0.25, 0.9162], ["O", "16j", 0.217, 0.0666, 0.1238]], "relaxed_in": "r²SCAN", "starting_structure": "a guess, made by putting other elements into another crystal's structure, with its cell estimated from like compounds, by learned potentials and a fit to DFT's volumes"}, "values": {"sites": {"Cs": {"Vzz_1e21_V_per_m2": -0.73, "asymmetry": 0.21, "isotope": "133Cs", "quadrupole_coupling_size_MHz": 0.06, "highest_NQR_line_MHz": 0.013}, "Ir": {"Vzz_1e21_V_per_m2": -6.91, "asymmetry": 0.71, "Vzz_axis": "at 54° to its shortest bond (to O)", "isotope": "191Ir", "quadrupole_coupling_size_MHz": 136, "highest_NQR_line_MHz": 73.7}, "Po": {"Vzz_1e21_V_per_m2": -11.4, "asymmetry": 0.3}, "O1": {"Vzz_1e21_V_per_m2": 9.61, "asymmetry": 0.53, "isotope": "17O", "quadrupole_coupling_size_MHz": 5.95, "highest_NQR_line_MHz": 1.7}, "O2": {"Vzz_1e21_V_per_m2": 14.5, "asymmetry": 0.43, "isotope": "17O", "quadrupole_coupling_size_MHz": 8.97, "highest_NQR_line_MHz": 2.6}, "O3": {"Vzz_1e21_V_per_m2": 11.1, "asymmetry": 0.7, "isotope": "17O", "quadrupole_coupling_size_MHz": 6.9, "highest_NQR_line_MHz": 1.92}}}, "ground_state": {"method": "r²SCAN", "program": "dft", "energy_above_hull_meV_per_atom": 40, "magnetic_order": "antiferromagnetic"}, "notes_on_the_results": {"notes": ["By Löwdin's projections in the DFT code, Ir's d orbitals hold 6.61 electrons, and dxy + dx²−y² − (dxz + dyz)/2 − dz² is −0.13, with z along the axis of Vzz. These counts move charge from anions to cations, so they compare only between sites with like neighbours, and to about 0.03 electron. A positive imbalance makes Vzz more positive, but uneven p orbitals, which aren't counted, often outweigh it.", "The gradient at Ir is less sure than the known error says.", "At Cs, Po, O1, O2 and O3, a coarser mesh of k-points may change the gradient by up to a quarter, or by 0.04 × 10²¹ V/m² where it is small.", "The remaining notes are on the crystal's structure and ground state.", "By the formula's charges, its Ir has four 5d electrons, and in an octahedron spin–orbit coupling usually leaves such an ion with no moment (J = 0). So the real crystal may well have no moments on Ir, and no order of them. In our tests K₂OsBr₆ and Ba₂YIrO₆ kept their moments even with the coupling, though both are really non-magnetic (Warzanowski et al., doi:10.1103/PhysRevB.108.125120, 2023; and Hammerath et al., arXiv:1707.06027, 2017)."]}, "run_times": {"this_property": ["r²SCAN single point with electric field gradients (36 atoms, 200 k-points, spin-polarised): 1.9 min on 16 vCPUs (Intel Xeon).", "r²SCAN single point with electric field gradients on a coarser k-mesh as a check (36 atoms, 96 k-points, spin-polarised): 76 s on 16 vCPUs (Intel Xeon).", "r²SCAN single point (36 atoms, 192 k-points, spin-polarised): 47 s on 16 vCPUs (AMD EPYC).", "Together these used 62 vCPU-minutes."]}}